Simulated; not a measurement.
{"formula": "Sc4TiN4", "space_group": "I4/m", "property": "surface energy and work function", "of": {"face": "(0 0 1)", "termination": "Sc4TiN4, with Sc4TiN4 at 2.25 Å beneath it as cut"}, "method": {"name": "r²SCAN on a slab", "program": "dft", "known_error": "In our r²SCAN tests, work functions were 0.2 eV too low on average and up to 0.7 (37 faces of 16 crystals), and five elements' mean surface energies within 21% of measurement; compounds' are untested."}, "notes": ["The surface stress is rough: in our test on one face of a metal, it went from 0.8 to 1.9 N/m with the mesh and the thickness.", "The cut breaks 24.4 Sc–Sc (3.11 to 3.13 Å), 16.3 Sc–N (2.26 Å) and 16.3 Sc–Ti (3.22 Å) bonds per nm², for the two new faces together.", "The slab is bare and stoichiometric. A learned potential (PET-OMat) chose its cut and starting positions, from which r²SCAN relaxed it. A reconstruction may have been missed, and no other thickness was tried."], "structure": {"cell": {"a": 7.015, "c": 4.5}, "sites": [["Sc", "8h", 0.1901, 0.3911, 0], ["Ti", "2a", 0, 0, 0], ["N", "8h", 0.0957, 0.7103, 0]], "relaxed_in": "r²SCAN", "starting_structure": "a calculated one from the Alexandria database", "slab": {"atoms": 45, "thickness_A": 11.2, "surface_cell": {"a": 7.02, "b": 7.02, "gamma": 90.0}}}, "values": {"surface_energy_J_per_m2": 1.37, "work_function_eV": 2.76, "tensile_surface_stress_averaged_over_directions_N_per_m": 3.2, "outer_atoms_move_out_from_slab_middle_A": {"Sc": -0.04, "N": 0.0, "Ti": 0.02}}, "ground_state": {"method": "r²SCAN", "program": "dft", "energy_above_hull_meV_per_atom": 69, "magnetic_order": "none"}, "run_times": {"this_property": ["The learned potential PET-OMat, first guess at the structure, which DFT may not use (9 atoms): 10 s on 4 vCPUs (AMD EPYC).", "The learned potential PET-OMat, screening and relaxations of candidate slabs, 3 runs (at most 112 atoms): from 34 s (1 face) to 2.9 min (14 faces) on 16 vCPUs, summing to 4.1 min.", "r²SCAN relaxation in a fixed cell (45 atoms, 36 k-points, cell with vacuum, 5 steps): 2.9 min on 4 vCPUs (Intel Xeon Platinum 8375C).", "r²SCAN single point, 2 runs: 2.3 min (45 atoms, 64 k-points, cell with vacuum) and 3.2 min (9 atoms, 1,856 k-points) on 4 vCPUs (Intel Xeon Platinum 8488C).", "r²SCAN relaxation in a fixed cell, 2 runs (cell with vacuum, 6 steps): 73 s (54 atoms, 35 k-points) and 79 s (27 atoms, 81 k-points) on 16 vCPUs.", "r²SCAN relaxation in a fixed cell (27 atoms, 49 k-points, cell with vacuum, 6 steps): 4 s on one H100 GPU.", "r²SCAN single point, 4 runs: from 43 s (27 atoms, 169 k-points, cell with vacuum) to 3.2 min (54 atoms, 70 k-points, cell with vacuum) on 16 vCPUs, summing to 5.9 min.", "r²SCAN single point, 2 runs: 1.7 min (27 atoms, 100 k-points, cell with vacuum) and 2.4 min (9 atoms, 1,800 k-points) on 4 vCPUs (Intel Xeon).", "Together these used 4.2 vCPU-hours and 4 s of an H100.", "These runs were for 4 cuts of its faces together."]}}